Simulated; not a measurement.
{"material": "amorphous Hf₈₅Lu₉Sr₆ oxynitride with 50% N", "nominal_atomic_percent": {"Hf": 33.78, "Lu": 3.58, "N": 30.13, "O": 30.13, "Sr": 2.38}, "how_its_cells_were_made": "The learned potential PET-MAD-S 1.6 cooled 6 melts of about 101 atoms (starting temperature 4400 to 4500 K) at 97 to 300 K/ps, with its pressure corrected to DFT's, to 45% of their starting temperature, and then to 300 K in a few ps. VASP, in r²SCAN+rVV10 without spin, then relaxed each glass's atoms and volume at 0 K. Springs kept the hot anions from pairing. So fast a quench leaves more disorder than a real glass has, and the composition may really crystallise or unmix.", "cell": "Number 1 of 6. One cell's values scatter about the glass's.", "atoms_in_the_cell": {"Hf": 34, "Lu": 4, "N": 30, "O": 31, "Sr": 2}, "structure": {"method": "A learned potential's quench, last relaxed in r²SCAN+rVV10 by our DFT code.", "cubic_cell_side_angstrom": 11.137, "positions_angstrom": {"Hf": [[3.97, 11.06, 0.73], [4.33, 8.91, 3.15], [7.4, 10.55, 10.47], [1.77, 10.89, 3.3], [4.3, 0.05, 5.29], [1.21, 4.12, 4.05], [7.39, 3.8, 3.17], [6.84, 7.55, 9.23], [1.51, 6.0, 10.64], [4.12, 6.15, 7.95], [7.22, 11.07, 2.49], [3.91, 5.37, 2.67], [4.15, 7.41, 11.11], [9.94, 9.88, 4.43], [3.61, 3.22, 5.86], [7.95, 10.38, 7.18], [10.75, 10.66, 0.8], [10.47, 4.41, 1.55], [1.02, 0.92, 6.27], [1.52, 3.44, 8.67], [4.62, 2.26, 2.98], [3.45, 0.87, 8.5], [7.06, 1.44, 5.26], [2.09, 8.77, 5.54], [1.08, 6.13, 6.91], [0.54, 6.98, 3.14], [6.87, 2.51, 8.67], [9.62, 5.12, 8.92], [9.5, 7.11, 5.44], [10.13, 1.76, 3.4], [9.92, 1.25, 9.06], [9.42, 3.22, 6.49], [1.36, 2.07, 0.54], [6.8, 5.21, 6.48]], "Lu": [[3.98, 3.7, 10.83], [7.05, 4.69, 0.31], [4.85, 9.08, 7.33], [7.31, 7.36, 3.18]], "N": [[0.43, 7.44, 5.49], [3.33, 3.64, 3.86], [2.19, 8.86, 3.42], [9.12, 8.98, 6.25], [10.51, 3.16, 8.36], [7.78, 4.26, 8.0], [3.35, 5.62, 0.72], [2.38, 2.23, 7.24], [2.95, 4.93, 9.13], [8.58, 0.3, 4.16], [0.58, 2.87, 2.39], [3.12, 10.56, 6.95], [6.67, 1.8, 3.16], [5.57, 4.03, 2.1], [6.1, 6.91, 7.37], [10.89, 11.07, 2.83], [2.8, 7.3, 7.0], [10.86, 2.32, 5.24], [4.13, 11.06, 3.04], [6.21, 10.72, 6.08], [0.7, 10.29, 5.25], [9.53, 8.06, 3.49], [5.01, 1.95, 5.18], [10.84, 1.21, 10.87], [0.34, 6.03, 8.87], [7.74, 3.53, 5.18], [2.5, 2.17, 9.92], [8.33, 1.42, 7.13], [2.15, 5.92, 3.54], [10.64, 5.23, 3.48]], "O": [[6.46, 9.34, 3.04], [9.2, 4.82, 10.92], [0.22, 6.37, 1.13], [5.18, 1.7, 8.1], [2.34, 7.75, 10.48], [9.88, 5.41, 6.66], [6.04, 0.16, 0.7], [4.61, 7.82, 9.19], [7.21, 8.65, 10.99], [6.02, 6.29, 10.64], [7.6, 6.35, 4.96], [5.1, 6.99, 2.9], [4.84, 4.64, 6.62], [1.68, 4.43, 6.1], [8.64, 10.7, 1.02], [9.0, 10.43, 9.07], [0.18, 0.26, 7.99], [5.93, 3.39, 10.21], [1.82, 0.01, 1.14], [7.94, 1.45, 9.94], [10.83, 9.02, 10.96], [8.99, 3.05, 2.19], [3.59, 2.01, 1.17], [0.81, 4.0, 11.07], [4.03, 10.73, 9.94], [4.27, 8.96, 5.18], [4.18, 9.05, 1.09], [8.74, 6.99, 9.17], [7.93, 5.62, 2.09], [2.42, 1.12, 4.69], [6.64, 9.6, 8.61]], "Sr": [[10.96, 8.95, 8.59], [9.25, 7.46, 0.49]]}}, "density": {"method": "The volume that VASP's r²SCAN+rVV10 gave after the learned potential's quench.", "known_error": "It was 4% from the measured density (root mean square) in 45 oxide glasses and dense films.", "g_per_cm3": 9.45}, "thermal_conductivity": {"method": "Calculated by the harmonic theory of Allen and Feldman, in r²SCAN+rVV10 without spin, by our plane-wave PAW DFT code. That relaxed the cell's atoms again at its volume, to 0.003 eV/Å, and found its force constants by perturbation theory, at 500 eV and Γ. They were interpolated to 4×4×4 wavevectors, with the long-ranged forces of the Born charges. A mode's diffusivity sums its couplings to the others by the heat flux, and we gave that sum's delta function a Gaussian's standard deviation of 1.1 meV, which is four spacings of the lower half of the modes. The modes have Bose–Einstein statistics, and the structure is frozen at every temperature. Anharmonicity, the long free paths of sound waves, any electrons' heat and a film's interfaces are left out.", "known_error": "It usually reads low, and it failed its check on films. For about 55 bulk oxide glasses at room temperature, it gave a median 0.8 of the measured value, and 0.65 to 1.1 for eight in ten. About a quarter of those were measured as diffusivities, which we multiplied by our own heat capacities. For 19 oxide and nitride films the median was 0.8 too, but that range was 0.5 to 1.6, and it predicted the changes between one laboratory's films no better than assuming none. In–Zn and In–Ga–Zn oxides read 0.45 to 0.75, and no oxide of Hf or Zr could be checked. Other temperatures are nearly unchecked, and the cold values can be much lower still, as Si₃N₄'s was at 100 K.", "at_300_k_w_per_m_k": 0.76, "along_x_y_and_z_at_300_k_w_per_m_k": [0.762, 0.767, 0.75], "by_temperature_w_per_m_k": {"100 K": 0.398, "150 K": 0.527, "200 K": 0.628, "250 K": 0.704, "300 K": 0.76, "400 K": 0.83, "500 K": 0.87, "600 K": 0.893}}, "dielectric_response": {"method": "Perturbation theory in r²SCAN+rVV10 by our DFT code, on a shifted 2×2×2 mesh, with the ions' part from the harmonic modes at Γ. One soft mode can dominate that part in a cell.", "known_error": "These weren't themselves checked against measurements. In 356 oxide cells both constants were a median 2% above those of a method in VASP, whose static constant erred by about 25% against measured oxides. That one was 1.6 to 1.8 times too high for five of nine films with much La or Zr, and only 0.4 to 0.6 of the four highest measured constants, those of Nb₂O₅, SrTa₂O₆, LaLuO₃ and a bismuth borate.", "electronic_dielectric_constant": 5.63, "static_dielectric_constant": 20.8, "mean_born_charges_e": {"Hf": 4.72, "Lu": 3.84, "N": -3.29, "O": -2.66, "Sr": 2.81}}, "notes_on_the_results": {"remarks": ["1 of the 6 melts showed Bragg peaks at first, and ended amorphous only when cooled again, faster."]}, "run_times": ["r²SCAN+rVV10 relaxation, perturbation theory with a field and Allen–Feldman sums in our DFT code (101 atoms): 1,143 s on 16 vCPUs (AMD EPYC)."]}